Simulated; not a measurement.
{"formula": "Ca2V2O7(O2)", "space_group": "C2/c", "property": "Raman spectrum", "method": {"name": "harmonic modes at Γ, from force constants by displacements in r²SCAN, and Raman tensors by perturbation theory in PBEsol, with Placzek's formula for a powder's areas at 532 nm and 300 K, off resonance", "program": "The DFT code, with our own scripts for the modes, their symmetries and their areas", "known_error": "In our tests on 11 magnets with a gap, ten of them with a U, half of 62 measured Raman lines were met within 1.2%, and nine in ten within 3.8%."}, "notes": ["Strongest means of largest area. Widths aren't calculated, and a narrow line may stand taller.", "At third order the DFT code takes a magnet only in a GGA without a U, whose gap is usually far too narrow, and the response may then be several times too large. So the lines' areas, the permittivity and any longitudinal frequency are unsettled, and nothing that rests on them counts as a value.", "Only a few kinds of bond are examined in naming a mode's motion, so it may also stretch others.", "Scattering by magnons is left out.", "The remaining notes are on the crystal's structure and ground state.", "Where the moments lie on non-metals, the gap in r²SCAN can be far narrower than a hybrid functional's.", "r²SCAN can choose the wrong magnetic order, or give one to a crystal that really has none."], "caution": "Some of these results are doubtful; see the notes after them.", "structure": {"cell": {"a": 15.507, "b": 6.539, "c": 8.465, "beta": 114.43}, "sites": [["Ca", "8f", 0.2262, 0.0899, 0.298], ["V", "8f", 0.1206, 0.3845, 0.8524], ["O", "4e", 0, 0.5373, 0.25], ["O", "8f", 0.0368, 0.0988, 0.314], ["O", "8f", 0.1459, 0.2813, 0.0459], ["O", "8f", 0.1484, 0.2214, 0.7256], ["O", "8f", 0.2002, 0.4194, 0.3922]], "relaxed_in": "r²SCAN", "starting_structure": "a calculated one from the Alexandria database"}, "values": {"lines_allowed_by_symmetry": 39, "strongest_line_cm-1": null, "strongest_line_percent_of_area": null, "strongest_line_efficiency_1e-9_per_cm_per_sr": null, "total_efficiency_1e-9_per_cm_per_sr": null, "lines": [{"frequency_cm-1": 42, "symmetry": "Bg", "area_percent_of_strongest": null, "kinetic_energy_and_motion": "O 100%; shifts O₂ groups"}, {"frequency_cm-1": 51, "symmetry": "Bg", "area_percent_of_strongest": null, "kinetic_energy_and_motion": "O 53%, Ca 26%, V 20%"}, {"frequency_cm-1": 71, "symmetry": "Bg", "area_percent_of_strongest": null, "kinetic_energy_and_motion": "O 84%; shifts O₂ groups"}, {"frequency_cm-1": 78, "symmetry": "Ag", "area_percent_of_strongest": null, "kinetic_energy_and_motion": "O 71%"}, {"frequency_cm-1": 87, "symmetry": "Ag", "area_percent_of_strongest": null, "kinetic_energy_and_motion": "O 65%, V 23%"}, {"frequency_cm-1": 96, "symmetry": "Bg", "area_percent_of_strongest": null, "kinetic_energy_and_motion": "O 76%, V 18%"}, {"frequency_cm-1": 97, "symmetry": "Ag", "area_percent_of_strongest": null, "kinetic_energy_and_motion": "O 88%; turns O₂ groups"}, {"frequency_cm-1": 112, "symmetry": "Bg", "area_percent_of_strongest": null, "kinetic_energy_and_motion": "O 78%, V 16%"}, {"frequency_cm-1": 120, "symmetry": "Bg", "area_percent_of_strongest": null, "kinetic_energy_and_motion": "O 73%, V 22%"}, {"frequency_cm-1": 127, "symmetry": "Ag", "area_percent_of_strongest": null, "kinetic_energy_and_motion": "O 67%, Ca 23%"}, {"frequency_cm-1": 139, "symmetry": "Ag", "area_percent_of_strongest": null, "kinetic_energy_and_motion": "Ca 57%, O 38%"}, {"frequency_cm-1": 145, "symmetry": "Bg", "area_percent_of_strongest": null, "kinetic_energy_and_motion": "O 68%, V 23%"}, {"frequency_cm-1": 167, "symmetry": "Ag", "area_percent_of_strongest": null, "kinetic_energy_and_motion": "O 66%, V 20%"}, {"frequency_cm-1": 180, "symmetry": "Bg", "area_percent_of_strongest": null, "kinetic_energy_and_motion": "O 57%, Ca 28%, V 15%"}, {"frequency_cm-1": 192, "symmetry": "Ag", "area_percent_of_strongest": null, "kinetic_energy_and_motion": "Ca 50%, O 42%"}, {"frequency_cm-1": 205, "symmetry": "Bg", "area_percent_of_strongest": null, "kinetic_energy_and_motion": "Ca 49%, O 34%, V 17%"}, {"frequency_cm-1": 225, "symmetry": "Ag", "area_percent_of_strongest": null, "kinetic_energy_and_motion": "Ca 51%, O 37%"}, {"frequency_cm-1": 240, "symmetry": "Ag", "area_percent_of_strongest": null, "kinetic_energy_and_motion": "O 53%, Ca 34%"}, {"frequency_cm-1": 251, "symmetry": "Bg", "area_percent_of_strongest": null, "kinetic_energy_and_motion": "Ca 62%, O 33%"}, {"frequency_cm-1": 262, "symmetry": "Bg", "area_percent_of_strongest": null, "kinetic_energy_and_motion": "O 63%, Ca 28%"}, {"frequency_cm-1": 271, "symmetry": "Ag", "area_percent_of_strongest": null, "kinetic_energy_and_motion": "O 74%"}, {"frequency_cm-1": 294, "symmetry": "Ag", "area_percent_of_strongest": null, "kinetic_energy_and_motion": "O 62%, Ca 21%, V 17%"}, {"frequency_cm-1": 294, "symmetry": "Bg", "area_percent_of_strongest": null, "kinetic_energy_and_motion": "Ca 51%, O 36%"}, {"frequency_cm-1": 345, "symmetry": "Bg", "area_percent_of_strongest": null, "kinetic_energy_and_motion": "O 80%"}, {"frequency_cm-1": 364, "symmetry": "Ag", "area_percent_of_strongest": null, "kinetic_energy_and_motion": "O 95%"}, {"frequency_cm-1": 375, "symmetry": "Bg", "area_percent_of_strongest": null, "kinetic_energy_and_motion": "O 87%"}, {"frequency_cm-1": 389, "symmetry": "Ag", "area_percent_of_strongest": null, "kinetic_energy_and_motion": "O 90%"}, {"frequency_cm-1": 406, "symmetry": "Bg", "area_percent_of_strongest": null, "kinetic_energy_and_motion": "O 80%, V 19%"}, {"frequency_cm-1": 419, "symmetry": "Ag", "area_percent_of_strongest": null, "kinetic_energy_and_motion": "O 86%"}, {"frequency_cm-1": 442, "symmetry": "Bg", "area_percent_of_strongest": null, "kinetic_energy_and_motion": "O 89%"}, {"frequency_cm-1": 549, "symmetry": "Ag", "area_percent_of_strongest": null, "kinetic_energy_and_motion": "V 56%, O 44%"}, {"frequency_cm-1": 779, "symmetry": "Bg", "area_percent_of_strongest": null, "kinetic_energy_and_motion": "O 71%, V 28%; stretches V–O"}, {"frequency_cm-1": 819, "symmetry": "Ag", "area_percent_of_strongest": null, "kinetic_energy_and_motion": "O 68%, V 32%; stretches V–O"}, {"frequency_cm-1": 857, "symmetry": "Bg", "area_percent_of_strongest": null, "kinetic_energy_and_motion": "O 71%, V 28%; stretches V–O"}, {"frequency_cm-1": 859, "symmetry": "Ag", "area_percent_of_strongest": null, "kinetic_energy_and_motion": "O 69%, V 31%; stretches V–O"}, {"frequency_cm-1": 887, "symmetry": "Bg", "area_percent_of_strongest": null, "kinetic_energy_and_motion": "O 78%, V 22%; stretches V–O"}, {"frequency_cm-1": 937, "symmetry": "Bg", "area_percent_of_strongest": null, "kinetic_energy_and_motion": "O 88%; stretches V–O"}, {"frequency_cm-1": 940, "symmetry": "Ag", "area_percent_of_strongest": null, "kinetic_energy_and_motion": "O 84%, V 16%; stretches V–O"}, {"frequency_cm-1": 1603, "symmetry": "Ag", "area_percent_of_strongest": null, "kinetic_energy_and_motion": "O 100%; stretches O–O"}], "optical_modes_by_where_symmetry_allows_them": {"Raman": "19Ag + 20Bg", "infrared": "18Au + 18Bu"}, "mean_electronic_permittivity_in_PBEsol": null}, "ground_state": {"method": "r²SCAN", "program": "dft", "energy_above_hull_meV_per_atom": 33, "magnetic_order": "antiferromagnetic", "kind_of_order_is_decided_in_this_method": false}, "notes_on_the_results": {"notes": ["Its lines under 50 cm⁻¹ aren't counted among the strongest, in the shares or in the efficiencies. They lie close to the laser's own line, and their areas go nearly as the inverse square of an unsure frequency. As calculated, and in percent of the strongest line above 50 cm⁻¹, the area is 6 at 42 cm⁻¹.", "By the unsettled areas, the line of largest area above 50 cm⁻¹, at 940 cm⁻¹ and of symmetry Ag, has an efficiency of 269 × 10⁻⁹ per cm and steradian, and 21% of the area of all the lines above 50 cm⁻¹. Together, they have 1304 × 10⁻⁹ per cm and steradian.", "In the vibration at 940 cm⁻¹, with the largest move of an atom taken as 0.1 Å, the first-order changes of length include −0.03 to +0.12 Å for V–O (1.66 to 1.78 Å long, and changing most at 1.66) and −0.10 to 0.00 Å for Ca–O (2.32 to 2.75 Å long, and changing most at 2.34).", "For the three strongest lines above 50 cm⁻¹ by the unsettled areas, the sites with at least 15% of the kinetic energy are: O3 (51%), O4 (18%), V (16%) and O5 (15%) in the Ag line at 940 cm⁻¹; O2 (100%) in the Ag line at 1603 cm⁻¹; O2 (74%) in the Ag line at 97 cm⁻¹. An element's sites are numbered in the structure's order.", "With a least direct gap of only 1.84 eV in PBEsol, the Raman strengths are rough, and in our test a gap of 1.2 eV gave ZnO the wrong strongest line. They grow fast as a gap narrows, so any error in the gap shows in them, and a laser of 2.33 eV that is near the real gap, or above it, gives other strengths, by resonance.", "A separate calculation of its harmonic spectrum, by frozen waves, found no imaginary mode at its own wavevectors.", "The remaining notes are on the crystal's structure and ground state.", "The magnetic order is undecided, since the lowest states are too close to rank with confidence.", "The gap depends on the order: in r²SCAN and on the same k-points, another state, with a net moment of 2.0 μB per formula unit, has a gap that is 0.05 eV narrower."]}, "run_times": {"this_property": ["r²SCAN finite-difference Γ-point phonons with their ground state (26 atoms, 48 k-points, spin-polarised): 66 min on 16 vCPUs (AMD EPYC).", "PBEsol single point, 2 runs (26 atoms, 30 k-points, spin-polarised): 34 s each on 4 vCPUs (AMD EPYC).", "PBEsol single point (26 atoms, 120 k-points, spin-polarised): 33 s on 16 vCPUs (AMD EPYC).", "PBEsol DFPT Raman tensors and χ⁽²⁾ with their ground state (26 atoms, 48 k-points, 4×4×4 k-mesh for the field's response in a reduced basis, spin-polarised): 28 min on 16 vCPUs (AMD EPYC).", "PBEsol single point with band energies, 3 runs (26 atoms, 120 k-points, spin-polarised): from 33 s (bands at 27 k-points) to 66 s (bands at 74 k-points) on 16 vCPUs (AMD EPYC), summing to 2.3 min.", "Together these used 26 vCPU-hours."]}}